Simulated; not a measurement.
{"formula": "BaYb2CuO5", "space_group": "Pnma", "property": "formation and cohesive energy", "units": {"formation energy": "eV per atom", "cohesive energy": "eV per atom"}, "notes": ["The measured volume is a single paper's, mostly at room temperature, and other papers' can differ from it by 1 or 2%.", "These energies are for 0 K, without zero-point motion, and without spin–orbit coupling unless their method names it.", "The starting structure is a measured one from the Crystallography Open Database, with 36 atoms in the primitive cell.", "The ground states with a U are in r²SCAN+U (U = 3 eV on Cu).", "Each ground state has the lowest of a few collinear magnetic orders, which needn't be the real crystal's.", "A method without structure_from relaxed the crystal itself. Its time sums all of its runs on this crystal, with any search of magnetic orders. A method with structure_from starts from that ground state, whose runs its time leaves out, and so does one with relaxed_again_from, which then relaxes the crystal by its own method. Runs on elements and free atoms, which many crystals share, are mostly left out too. Machines differ, so like runs' times can differ severalfold. K-points are counted before symmetry."], "notes_on_several_methods": [{"methods": ["LDA", "BLYP", "PBE", "PBEsol", "revPBE", "RPBE", "PBE+D3", "revPBE+D3"], "note": "The ground state's runs didn't search the filling of the open d or f shell, so a state of lower energy, perhaps with a gap, may have been missed."}, {"methods": ["r²SCAN", "r²SCAN+D3", "r²SCAN+D4", "r²SCAN+rVV10", "r²SCAN+U", "r²SCAN+U, corrected for spin–orbit coupling"], "note": "r²SCAN binds trivalent Yb too weakly, by about 0.6 eV for each Yb atom beyond its usual error, and a compound of divalent Yb too weakly as well, in our tests against measurement. It also puts Yb's filled 4f levels too high, which narrows the gap of a compound of divalent Yb or closes it."}], "calculated": {"the local density approximation": [{"method": "LDA", "program": "our DFT code", "notes": ["Its PAW files were made for PBE, and in tests two programs' LDA formation energies typically differed by 0.01 eV per atom, and by 0.02 in oxides."], "values": {"formation energy": -2.743}, "volume_above_measured_percent": -5.5, "magnetic_order": "ferromagnetic", "vCPU_hours": 154, "longest_run": "Our DFT code, LDA single point (36 atoms, 48 k-points, spin-polarised, light settings): 20 min on 16 vCPUs (Intel Xeon)"}], "GGAs": [{"method": "BLYP", "program": "our DFT code", "values": {"formation energy": -2.447}, "volume_above_measured_percent": 8.4, "magnetic_order": "ferrimagnetic, undecided", "vCPU_hours": 162, "longest_run": "Our DFT code, BLYP relaxation (36 atoms, 180 k-points, spin-polarised, 2 steps): 67 min on 32 vCPUs (Intel Xeon)"}, {"method": "PBE", "program": "our DFT code", "values": {"formation energy": -2.351}, "volume_above_measured_percent": 3.4, "magnetic_order": "ferrimagnetic, undecided", "vCPU_hours": 148, "longest_run": "Our DFT code, PBE single point (72 atoms, 24 k-points, spin-polarised, light settings): 26 min on 32 vCPUs (Intel Xeon)"}, {"method": "PBEsol", "program": "our DFT code", "values": {"formation energy": -2.473}, "volume_above_measured_percent": -1.9, "magnetic_order": "ferromagnetic", "vCPU_hours": 129, "longest_run": "Our DFT code, PBEsol single point (36 atoms, 180 k-points, spin-polarised): 38 min on 32 vCPUs (Intel Xeon)"}, {"method": "revPBE", "program": "our DFT code", "values": {"formation energy": -2.184}, "volume_above_measured_percent": 6.7, "magnetic_order": "ferrimagnetic, undecided", "vCPU_hours": 225, "longest_run": "Our DFT code, revPBE single point (36 atoms, 40 k-points, spin-polarised, light settings): 48 min on 16 vCPUs (Intel Xeon)"}, {"method": "RPBE", "program": "our DFT code", "values": {"formation energy": -2.162}, "volume_above_measured_percent": 7.9, "magnetic_order": "ferrimagnetic, undecided", "vCPU_hours": 232, "longest_run": "Our DFT code, RPBE relaxation (36 atoms, 180 k-points, spin-polarised, 4 steps): 77 min on 32 vCPUs (AMD EPYC)"}], "GGAs with dispersion forces": [{"method": "PBE+D3", "program": "our DFT code", "values": {"formation energy": -2.45}, "volume_above_measured_percent": 0.5, "magnetic_order": "ferrimagnetic, undecided", "vCPU_hours": 254, "longest_run": "Our DFT code, PBE+D3 single point (72 atoms, 24 k-points, spin-polarised, light settings): 40 min on 32 vCPUs (AMD EPYC)"}, {"method": "revPBE+D3", "program": "our DFT code", "values": {"formation energy": -2.367}, "volume_above_measured_percent": 0.7, "magnetic_order": "ferrimagnetic", "vCPU_hours": 210, "longest_run": "Our DFT code, revPBE+D3 single point (72 atoms, 24 k-points, spin-polarised, light settings): 35 min on 32 vCPUs (AMD EPYC)"}], "meta-GGAs": [{"method": "r²SCAN", "program": "our DFT code", "values": {"formation energy": -2.76, "cohesive energy": 5.45}, "volume_above_measured_percent": -0.3, "magnetic_order": "antiferromagnetic, undecided", "vCPU_hours": 219, "longest_run": "Our DFT code, r²SCAN relaxation (36 atoms, 105 k-points, spin-polarised, 9 steps): 52 min on 32 vCPUs (Intel Xeon)"}, {"method": "r²SCAN+D3", "program": "our DFT code", "values": {"formation energy": -2.812}, "volume_above_measured_percent": -1.5, "magnetic_order": "ferrimagnetic, undecided", "vCPU_hours": 231, "longest_run": "Our DFT code, r²SCAN+D3 single point (36 atoms, 36 k-points, spin-polarised, light settings): 43 min on 16 vCPUs (Intel Xeon)"}, {"method": "r²SCAN+D4", "program": "our DFT code", "values": {"formation energy": -2.809}, "volume_above_measured_percent": -1.1, "magnetic_order": "ferrimagnetic", "vCPU_hours": 587, "longest_run": "Our DFT code, r²SCAN+D4 relaxation (72 atoms, 108 k-points, spin-polarised, 6 steps): 4.6 h on 16 vCPUs (AMD EPYC)"}, {"method": "r²SCAN+rVV10", "program": "our DFT code", "values": {"formation energy": -2.843, "cohesive energy": 5.63}, "volume_above_measured_percent": -1.6, "magnetic_order": "antiferromagnetic, undecided", "vCPU_hours": 337, "longest_run": "Our DFT code, r²SCAN+rVV10 relaxation (36 atoms, 180 k-points, spin-polarised, 8 steps): 1.7 h on 32 vCPUs (AMD EPYC)"}], "functionals with a Hubbard U": [{"method": "r²SCAN+U", "program": "our DFT code", "is_fitted_to_such_measurements": true, "notes": ["The reference energies of O₂, F₂, Cl₂ and each metal with a U, and most values of U, were fitted to measured formation enthalpies, which may have included this crystal's."], "values": {"formation energy": -2.836}, "volume_above_measured_percent": -0.2, "magnetic_order": "antiferromagnetic", "vCPU_hours": 323, "longest_run": "Our DFT code, r²SCAN+U relaxation (72 atoms, 36 k-points, spin-polarised, 5 steps): 90 min on 32 vCPUs (AMD EPYC)"}, {"method": "r²SCAN+U, corrected for spin–orbit coupling", "program": "our DFT code", "structure_from": "r²SCAN+U", "spin_orbit_shift_from": {"formation energy": "r²SCAN+U+SOC in our DFT code"}, "is_fitted_to_such_measurements": true, "notes": ["The reference energies of O₂, F₂, Cl₂ and each metal with a U, and most values of U, were fitted to measured formation enthalpies, which may have included this crystal's."], "values": {"formation energy": -2.864}, "vCPU_hours": 176, "longest_run": "Our DFT code, r²SCAN+U+SOC single point with band energies, with its SCF unconverged (72 atoms, 12 k-points, bands at 14 k-points): 2.1 h on 32 vCPUs (AMD EPYC)"}], "hybrid functionals": [{"method": "B3LYP", "program": "our DFT code", "values": {"formation energy": -2.713}, "volume_above_measured_percent": 3.5, "magnetic_order": "ferrimagnetic, undecided", "vCPU_hours": 474, "longest_run": "Our DFT code, B3LYP relaxation (36 atoms, 16 k-points, spin-polarised, 8 steps): 2.9 h on 32 vCPUs (Intel Xeon)"}, {"method": "HSE06", "program": "our DFT code", "values": {"formation energy": -2.641}, "volume_above_measured_percent": -0.1, "magnetic_order": "antiferromagnetic, undecided", "vCPU_hours": 388, "longest_run": "Our DFT code, HSE06 relaxation (36 atoms, 16 k-points, spin-polarised, 7 steps): 79 min on 32 vCPUs (AMD EPYC)"}, {"method": "HSE06+D3", "program": "our DFT code", "values": {"formation energy": -2.801}, "volume_above_measured_percent": -3.4, "magnetic_order": "ferromagnetic", "vCPU_hours": 487, "longest_run": "Our DFT code, r²SCAN+rVV10 relaxation (36 atoms, 180 k-points, spin-polarised, 8 steps): 1.7 h on 32 vCPUs (AMD EPYC)"}, {"method": "HSEsol", "program": "our DFT code", "values": {"formation energy": -2.757}, "volume_above_measured_percent": -3.1, "magnetic_order": "ferrimagnetic, undecided", "vCPU_hours": 416, "longest_run": "Our DFT code, HSEsol relaxation (36 atoms, 16 k-points, spin-polarised, 8 steps): 1.9 h on 32 vCPUs (AMD EPYC)"}, {"method": "PBE0", "program": "our DFT code", "values": {"formation energy": -2.675}, "volume_above_measured_percent": -0.1, "magnetic_order": "ferrimagnetic, undecided", "vCPU_hours": 569, "longest_run": "Our DFT code, PBE0 relaxation (36 atoms, 16 k-points, spin-polarised, 7 steps): 2.1 h on 32 vCPUs (Intel Xeon)"}, {"method": "r²SCANh", "program": "our DFT code", "values": {"formation energy": -2.863}, "volume_above_measured_percent": -0.9, "magnetic_order": "ferrimagnetic", "vCPU_hours": 464, "longest_run": "Our DFT code, r²SCANh relaxation (36 atoms, 16 k-points, spin-polarised, 9 steps): 2.8 h on 32 vCPUs (Intel Xeon)"}, {"method": "HSE06, corrected for spin–orbit coupling", "program": "our DFT code", "structure_from": "HSE06", "spin_orbit_shift_from": {"formation energy": "r²SCAN+SOC in our DFT code"}, "values": {"formation energy": -2.674}, "vCPU_hours": 25, "longest_run": "Our DFT code, r²SCAN+SOC single point with band energies (36 atoms, 24 k-points, bands at 16 k-points): 70 min on 16 vCPUs (Intel Xeon)"}]}, "without_a_value": [{"methods": ["AM05 in VASP", "BEEF-vdW in VASP", "vdW-DF2 in VASP", "rev-vdW-DF2 in VASP", "optB86b-vdW in VASP", "optB88-vdW in VASP", "vdW-DF-cx in VASP", "vdW-DF3-opt2 in VASP", "rVV10 in VASP", "LAK in VASP", "r²SCAN in VASP", "SCAN in VASP", "revTPSS in VASP", "MS2 in VASP"], "why": "It gave no result. It was stopped before it finished."}, {"methods": ["r²SCAN0 in our DFT code"], "why": "It gave no result. The electrons lost their state as the crystal relaxed in r²SCAN0."}, {"methods": ["OFR2 in VASP"], "why": "Our set-up doesn't run it."}], "notes_on_the_results": {"notes_on_several_methods": [{"methods": ["r²SCAN", "r²SCAN+D3", "r²SCAN+D4", "r²SCAN+rVV10"], "note": "r²SCAN binds monovalent Cu in oxides too weakly against divalent Cu and the metal."}]}}